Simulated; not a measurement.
{"fragment": "O2", "formula": "O2", "covered_by": "Me-amd*, 4 in the cell, or 2.4 a nm²", "abbreviations": {"Me-amd": "N,N'-dimethylacetamidinate, C4H9N2"}, "face": "Ru(10-15)", "about": "Part of a network of reactions for the thermal atomic layer deposition of Ru on itself. The slab was cut from the crystal at rev-vdW-DF2's lattice (a = 2.711, c = 4.276 Å), and is 7.2 Å thick, with its lowest 50% of atoms held. It has narrow (0001) terraces, between steps of both close-packed sorts. In rev-vdW-DF2's tests of this slab with Cl, CO and an adatom, a finer k-mesh than the energies' moved an energy of adsorption by up to 0.01 eV (0.6%), a wider cell (where the site was the same) by 0.01 eV (0.6%), and more held layers by 0.13 eV (7.0%), where the percentages are of those energies' mean size.", "method": "Plane-wave PAW DFT in our DFT code. rev-vdW-DF2 made the structures and vibrations, from starts that learned potentials proposed, and r²SCAN+rVV10, optB88-vdW and RPBE are single points on those structures. optB88-vdW is close kin to rev-vdW-DF2, so their agreement shows little. RPBE has no dispersion, so it binds large fragments too weakly, to the slab and to each other. A star marks what is adsorbed. Energies are electronic, with no zero-point energy unless they say so. PET-MAD ran with D3 dispersion. The slab is Ru100, with its lowest 50 atoms held, in a cell of 1.69 nm² by 25 Å, with a dipole correction. Its k-mesh is 2×2 shifted for structures and 2×2 shifted for energies, which are extrapolated from a Gaussian smearing of 0.2 eV. Each energy had a search for lower electronic states. rev-vdW-DF2's also tested for a magnet, and the other methods have spin only where it found one. In a bond or a structure the slab's atoms are marked (s) and the layer's (l), and z is from the slab's highest atom under the layer alone. Atoms count as bonded within 1.22 times the sum of their covalent radii plus 0.1 Å, and hollows of different stacking aren't told apart. Wavenumbers are with the slab held still, so by the reduced mass the stretch of a bond to one of its atoms is too low, by up to about half where that atom is much the lighter. The layer is held still too, so the stretch of a heavy atom's bond to one of its light atoms can be several times too low. The layer's copies are spectators, and whatever the equation names is added to them. Every structure has that same count, which stay whole on the slab but are arranged anew, and its energy is taken against the layer alone, as its own search arranged it, which needn't be the lowest way. What is added can squeeze the spectators into the rest of a small cell, which can cost more than on a wide face at this coverage. Only a metal atom that is added, bare or in a complex, may bond to spectators, and not if one of its ligands is their like. Any other bond to one counts as another species, and so as another step. Whether such a layer would form, or last at a process's temperature, isn't tested here.", "the_layer_alone_in_rev-vdW-DF2": {"copies_by_their_bonds": {"N to 1 Ru (×2)": 4}}, "known_errors": ["Against 9 binding energies of H, O and small molecules on Ru, Rh and Ir, derived from measurements, the mean absolute error was 0.33 eV (29% of the mean size) in rev-vdW-DF2, 0.49 (43%) in r²SCAN+rVV10, 0.33 (29%) in optB88-vdW and 0.29 (25%) in RPBE. In rev-vdW-DF2, all of them were too strong. RPBE's error is mostly that of NH₃ and two alkanes, which it binds too weakly or not at all. In rev-vdW-DF2, 7 differences between them of over 0.2 eV (0.61 on average) were 25% off, and 100% had the right sign. So rev-vdW-DF2 missed our pass mark (0.2 eV and 25%, with differences under 50% off and 85% right in sign). Trends between faces are barely tested. No measured case had a halogen, a precursor or a large ligand, or was on Mo or a compound.", "That check is of clean faces. Among spectators only two values were checked, water's binding among O on Ru and CO's barrier to burning among O on Rh (with 0.44 of a layer, against the measured 0.5), and the mean absolute error was 0.18 eV (20% of the mean size) in rev-vdW-DF2, 0.33 (37%) in r²SCAN+rVV10, 0.18 (21%) in optB88-vdW and 0.27 (30%) in RPBE. These are too few for a pass.", "A lower arrangement may exist. A fragment that is no step's reactant has seldom had such a start.", "Of 161 random states and tops on covered faces, a search twice as long from another seed found one lower by over 0.1 eV for 29 (18%), by 1.12 eV at most, and only a higher one for 25. It found one for 1 of the 2 that had none.", "In 14 random cases with no spin in the narrower cells, VASP's r²SCAN+rVV10 gave the saddles' heights over their two ends within 0.008 eV of this program's on average (1.0% of their mean size), and 0.04 eV at worst."], "search": "The learned potential PET-MAD relaxed 56 starts, and then 32 changes to the lowest. The starts brought the free molecule down onto the layer or into a hole in it, or took its poses from the clean face, so a lower form may lie behind a barrier. Some were set aside, as it broke up (20 starts). Another learned potential relaxed the lowest again. DFT relaxed 6 of the proposed structures. The given state is from one that was taken from the path of a step.", "reaction": "O2(g) → O2*", "its_energy_eV": {"covered": {"rev-vdW-DF2": -2.46, "r²SCAN+rVV10": -2.51, "optB88-vdW": -2.37, "RPBE": -0.79, "range": "1.72 eV, 85% of their mean size (0.14 eV without RPBE)", "signs": "agree"}, "clean": {"rev-vdW-DF2": -2.83, "r²SCAN+rVV10": -2.8, "optB88-vdW": -2.86, "RPBE": -2.23}}, "rise_from_the_clean_face_eV": {"rev-vdW-DF2": 0.37, "r²SCAN+rVV10": 0.29, "optB88-vdW": 0.49, "RPBE": 1.44, "range": "1.15 eV, 178% of their mean size (0.20 eV without RPBE)", "signs": "agree"}, "in_rev-vdW-DF2": {"bonded": "O to 1 Ru (×2)", "bonded_on_the_clean_face": "O to 1 Ru (×2)", "bonds_to_the_slab_Å": {"O1–Ru(s)": [1.94], "O2–Ru(s)": [1.93]}, "own_bonds_Å": {"O1–O2": 1.46}, "bader_charge_e": -0.92, "bader_charges_e": {"O1": -0.46, "O2": -0.46}, "work_function_eV": {"the_layer_alone": 2.95, "with_it": 3.06}, "wavenumbers_cm-1": "90 206 226 410 492 590", "to_the_nearest_spectators_Å": ["O2–H(l) 2.61", "O1–C(l) 2.93", "O1–C(l) 4.72"], "structure_Å": "O1 0.00 0.00 1.63; O2 -0.68 1.29 1.63; Ru(s) 0.70 -0.31 -0.15; Ru(s) -0.48 1.99 -0.15; H(l) -2.84 2.55 2.41; C(l) 1.43 -2.29 2.77; C(l) 4.59 0.78 2.37"}, "notes": ["Some of the clean face's values are from a cell of another width."], "doubts": ["Some of these results are doubtful; see the notes after them."], "notes_on_the_results": {"doubts": ["In rev-vdW-DF2 4 of 6 starts of O2* didn't stay as they were. The lowest of those became 2 O*, 2.53 eV below the given state, which may be short-lived.", "On PET-MAD 20 of 56 starts of O2* broke up, so it may split where it reaches the slab, as most of those starts put it in a ready hole in the layer. Its state is only the lowest that stayed whole.", "In rev-vdW-DF2 2 of 3 starts of O2* on the clean face didn't stay as they were. The lowest of those became 2 O*, 2.82 eV below the given state, which may be short-lived.", "On PET-MAD 13 of 40 starts of O2* on the clean face broke up, so it may split as it lands. Its state is only the lowest that stayed whole."]}, "run_times": ["a search for a fragment's layers with the learned potential PET-MAD (220 atoms): 7,335 s on 16 vCPUs (AMD EPYC).", "anneals by molecular dynamics, and relaxations with a learned potential, and not DFT (160 atoms): 135 s on one shared H100.", "relaxations with a learned potential, and not DFT, 2 runs (160 to 162 atoms): 3 s each on one shared H100.", "rev-vdW-DF2 relaxation of a slab in our DFT code, 10 runs (160 to 162 atoms): 602 to 2,743 s each on 16 vCPUs (AMD EPYC, Intel Xeon).", "rev-vdW-DF2 single point on a slab in our DFT code, with a search for lower electronic states, 3 runs (160 to 162 atoms): 194 to 746 s each on 16 vCPUs (AMD EPYC, Intel Xeon).", "a search for a fragment's poses with the learned potential PET-MAD (102 atoms): 340 s on 16 vCPUs (AMD EPYC).", "a search for a fragment's poses among spectators with the learned potential PET-MAD (162 atoms): 1,091 s on 16 vCPUs (AMD EPYC).", "r²SCAN+rVV10 single point on a slab in our DFT code, with a search for lower electronic states, 2 runs (160 to 162 atoms): 316 to 494 s each on 16 vCPUs (AMD EPYC, Intel Xeon).", "optB88-vdW single point on a slab in our DFT code, with a search for lower electronic states, 2 runs (160 to 162 atoms): 80 to 136 s each on 16 vCPUs (AMD EPYC, Intel Xeon).", "RPBE single point on a slab in our DFT code, with a search for lower electronic states, 2 runs (160 to 162 atoms): 51 to 136 s each on 16 vCPUs (AMD EPYC).", "rev-vdW-DF2 force constants of an adsorbate by finite differences in our DFT code (162 atoms): 388 s on 16 vCPUs (AMD EPYC)."]}